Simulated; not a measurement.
{"formula": "La4N3F", "space_group": "Cmmm", "property": "optical response and colour of a metal", "method": {"name": "r²SCAN", "program": "dft", "known_error": "In our tests on 21 metals, its reflectance near 633 nm missed the measured one by 4 percentage points in the median, but by 19 to 28 in copper, TiN and AuAl₂, and in an earlier test by 38 in VN."}, "notes": ["The spectrum is that of independent particles, without local fields or spin–orbit coupling. The free electrons' damping isn't calculated, but taken as 0.1 eV. The transitions between bands are smeared by 0.1 eV, and their lifetimes, which would smooth peaks and dips, are left out.", "A reflectance is a flat surface's at normal incidence, and the colour is that of its mirror reflection in daylight. They and ε are means over polarisations. The film is free-standing and has that mean ε, and the sunlight is AM1.5G. The sphere is far smaller than the wavelength, and a value for a range is a mean over photon energy. The dip is the lowest clear local minimum from 390 to 750 nm, and its place is only rough.", "r²SCAN misplaces the f levels of La, so the transitions from or to them are unreliable.", "The lowest plasmon is taken as the first energy at which ε₁ rises through zero with an ε₂ under 2, or under 5 if that zero is sharp. The strongest peak of energy loss can lie far higher."], "structure": {"cell": {"a": 7.51, "b": 10.492, "c": 3.714}, "sites": [["La", "4g", 0.2652, 0, 0], ["La", "4j", 0, 0.2552, 0.5], ["N", "2c", 0.5, 0, 0.5], ["N", "4e", 0.25, 0.25, 0], ["F", "2d", 0, 0, 0.5]], "relaxed_in": "r²SCAN", "starting_structure": "a calculated one from the Alexandria database"}, "values": {"unscreened_plasma_energy_of_free_electrons_eV": 4.27, "least_unscreened_plasma_energy_over_polarisations_eV": 3.94, "polarisation_of_plasmon_and_onset": "along c", "lowest_plasmon_eV": 1.87, "interband_onset_eV": null, "width_of_clear_window_above_plasmon_eV": 0.07, "reflectance_percent": {"450 nm": 14, "550 nm": 10, "633 nm": 10, "650 nm": 14}, "permittivity_at_633_nm": {"ε1": 0.67, "ε2": 1.5}, "dip_in_reflectance": {"wavelength_nm": 600, "reflectance_percent": 9}, "interband_ε2": {"0.5 eV": 12, "0.75 eV": 15, "1 eV": 6.3, "1.25 eV": 2.8, "1.5 eV": 1.3, "2 eV": 1.3, "3 eV": 2.2, "5 eV": 5.0}, "colour_CIELAB": {"L*": 39, "a*": 3, "b*": -10, "C*": 10}, "sunlight_absorbed_by_an_opaque_piece_percent": 51, "daylight_through_a_10_nm_film_percent": 81, "width_of_hyperbolic_range_eV": 0.0, "absorption_of_a_small_sphere_in_water_um2_per_um3": {"400 to 700 nm": 14, "700 to 1350 nm": 32}, "mean_interband_ε2_from_800_to_2500_nm": 8.1}, "ground_state": {"method": "r²SCAN", "program": "dft", "energy_above_hull_meV_per_atom": 23, "magnetic_order": "none"}, "notes_on_the_results": {"notes": ["The free electrons' plasma energy is 4.27 eV (3.9 along a, 4.2 along b and 4.6 along c). The plasmon is given for light polarised along c, where the crystal conducts best. With the transitions between bands, the lowest plasmon lies at 1.87 eV, where that polarisation's ε₁ rises through zero and ε₂, with the free electrons' part, is 1.1. By axis, the lowest plasmons are: 1.89 eV along a, 1.89 eV along b and 1.87 eV along c.", "Up to 8 eV, the mean ε₂ of the transitions between bands has a local peak of 7.7 at 5.5 eV. For light polarised along c, the ε₂ of the transitions between bands is already over 1 at 0.3 eV, the lowest energy that is looked at, so no onset is given. But it falls under 1 higher up. Counting only energies below 5 eV, it stays there longest from 1.34 eV, and that stretch ends at 1.94 eV. It stays under 1 from the plasmon up to 1.94 eV, which is a clear window of 0.07 eV, less than the transitions are smeared by.", "At 633 nm, depending on the polarisation, it reflects 12% along a, 10% along b and 8% along c, a contrast of 4 points.", "Between 0.5 and 5 eV, a small sphere of it in water absorbs with its most prominent peak at 1.62 eV, where its cross-section for each volume is 123 μm² per μm³ and ε is −3.2 + 1.0i for the polarisation that absorbs most. The sphere's plasmon needs ε₁ near −3.5 and a small ε₂."]}, "run_times": {"this_property": ["r²SCAN single point with independent-particle optics (8 atoms, 384 k-points, 92 empty bands): 58 min on 4 vCPUs (AMD EPYC)."]}}